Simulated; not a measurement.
{"formula": "NbP4O12", "space_group": "C2/c", "property": "magnetic ordering temperature, exchange couplings and magnons", "method": {"name": "r²SCAN fit to collinear orders' energies, with a classical Monte Carlo", "program": "The DFT code and UppASD 6.0.2", "known_error": "On insulators in our tests, it came within a quarter of the measured ordering temperature for 8 of 17, and was mostly too high."}, "notes": ["These values belong to the calculated collinear order, which may well not be the real one, and another order would have others.", "The couplings are from the energies of collinear orders, with the relaxed crystal held. 15 runs were made, in cells of up to 68 atoms. The k-meshes have 24 to 48 points.", "The magnons are from linear spin-wave theory without anisotropy.", "The Curie–Weiss temperature is much rougher than an ordering temperature, and can have the wrong sign where couplings compete.", "A coupling's neighbours are the number of such pairs that an atom of its first site has, on average.", "With the same couplings, quantum spins S would have mean-field and Curie–Weiss temperatures (S + 1)/S times as large as these classical ones.", "The remaining notes are on the crystal's structure and ground state.", "r²SCAN can choose the wrong magnetic order, or give one to a crystal that really has none."], "caution": "The crystal's structure or ground state is in some doubt; see the notes after the results.", "structure": {"cell": {"a": 12.141, "b": 8.367, "c": 10.356, "beta": 121.42}, "sites": [["Nb", "4e", 0, 0.0547, 0.25], ["P", "8f", -0.0003, 0.2638, 0.973], ["P", "8f", 0.2009, 0.4844, 0.1871], ["O", "8f", 0.0282, 0.1244, 0.9058], ["O", "8f", 0.0248, 0.2328, 0.4018], ["O", "8f", 0.1131, 0.3616, 0.6602], ["O", "8f", 0.1179, 0.3846, 0.033], ["O", "8f", 0.1856, 0.0432, 0.3251], ["O", "8f", 0.2294, 0.4024, 0.3248]], "relaxed_in": "r²SCAN", "starting_structure": "a calculated one from the Materials Project"}, "values": {"neel_temperature_K": 1.5, "mean_field_temperature_K": 2.8, "curie_weiss_temperature_K": -1.3, "model_keeps_the_order": true, "magnon_bandwidth_meV": 2.0, "fastest_magnon_speed_km_per_s": 0.94, "slowest_magnon_speed_km_per_s": 0.25, "mean_spins_with_what_they_induce_μB": {"Nb": 1.0}, "chief_couplings": [{"pair": "Nb–Nb", "distance_Å": 5.26, "neighbours": 2, "spins": "opposed", "J_meV": -0.28}, {"pair": "Nb–Nb", "distance_Å": 6.45, "neighbours": 2, "spins": "opposed", "J_meV": 0.01}, {"pair": "Nb–Nb", "distance_Å": 7.37, "neighbours": 4, "spins": "parallel", "J_meV": 0.06}, {"pair": "Nb–Nb", "distance_Å": 8.37, "neighbours": 2, "spins": "parallel", "J_meV": -0.02}]}, "ground_state": {"method": "r²SCAN", "program": "dft", "energy_above_hull_meV_per_atom": 16, "magnetic_order": "antiferromagnetic", "kind_of_order_is_decided_in_this_method": false}, "notes_on_the_results": {"notes": ["They are fitted to E = −Σ J e·e over pairs of unit vectors, so a positive J favours parallel spins. There are 6 couplings, out to 9.1 Å, which take in those of longer bonds. Of the couplings, 2 are too small to tell from none, and taken as none. The fit misses the energies by 0.01 meV per spin, where those energies span 0.78 meV per spin.", "All of one atom's couplings add up to: Nb +0.72 meV. In such a sum each counts as positive where it favours this order. In the model, parallel spins lie 0.52 meV per spin above this order, with the structure held.", "In the model this order is stable against every small turn, so no spiral, canting or other order lies lower.", "The remaining notes are on the crystal's structure and ground state.", "Learned potentials relaxed some other structures of this formula and put them higher, and DFT didn't calculate them, so one may still be lower.", "The magnetic order is undecided, since the lowest states are too close to rank with confidence.", "The gap depends on the order: in r²SCAN and on the same k-points, another state, with a net moment of 1.0 μB per formula unit, has a gap that is 0.20 eV narrower.", "Without a U, the gap in r²SCAN of a compound with moments on an open d shell can be several times too narrow."]}, "run_times": {"this_property": ["r²SCAN single point, 15 runs (spin-polarised): from 18 s (34 atoms, 48 k-points) to 38 s (68 atoms, 24 k-points) on 16 vCPUs (AMD EPYC), summing to 6.7 min.", "UppASD, classical Heisenberg Monte Carlo temperature scan with the model's ground state and spin waves (2 spins and 10 couplings per cell, supercells of some thousands of spins): 23 s on 16 vCPUs (AMD EPYC).", "Together these used 1.9 vCPU-hours."]}}